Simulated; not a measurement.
{"material": "ZrGe₂ on InP(001)", "family": "semiconductors under one contact", "design": {"semiconductor": "InP", "face": "(001)", "contact": "ZrGe2"}, "name": "ZrGe₂ on InP(001)", "semiconductor": "InP", "semiconductor_face": "(001)", "contact": "ZrGe2", "contact_structure": "C49", "contact_space_group": "Cmcm", "spin": "none, so any magnetic order is left out", "terminating_element": null, "segregated_element": null, "method": "Periodic cells of alternating semiconductor and contact, each with two interfaces and its own orientation of the contact, which takes the strain. The learned potential PET-MAD chose each cell's endings and arrangement. Our DFT code then relaxed all but the semiconductor's middle in r²SCAN (PAW, 480 eV). A barrier joins r²SCAN's Fermi level to the bulk's HSE06 band edges through the electrostatic potential in that middle, with spin–orbit coupling in the valence edge. It and the interface energy are means of the cell's two interfaces. The interface energy is against the bulk semiconductor and the strained contact, whose strain energy is the learned potential's, at the chemical potentials given, which are in the middle of any range that is left free, and against the pure element for any added atoms. That with no reservoir has each cell at the potentials that favour it least, of those that the two crystals allow. A relaxation has settled once its forces are under 0.12 eV/Å and the next step promises under 0.03 eV, or once they are under 0.35 eV/Å and two steps have gained under 0.03 eV.", "check_against_measurements": {"summary": "The calculated electron barriers were compared with 84 published values, for cleanly laid metals and a few silicides on 16 semiconductors, and their difference between two semiconductors under one contact was 0.42 eV off (root mean square), or 0.38 eV without two partly finished cases. Diamond, SiC, GaN and ZnO were then set aside, as their barriers had been 0.6 to 1.2 eV off in separate checks of changing the contact, and on the other eleven it was 0.30 eV off, against 0.58 eV for predicting none, with barriers that were 0.16 eV too low on average, and nearly 0.4 eV on ZnS, ZnTe and CdTe. The difference between two contacts on one III–V crystal was worse than predicting none, and so was that between two nitrides or other such compounds on Si or Ge. On Ge, counting a later comparison, six of the seven contacts that were calculated under 0.35 eV measure 0.49 to 0.60. The ordered alloys, InAs, GaSb, AlSb, AlP, BP, BAs, BeTe, CdSe, the polar faces of CdS, compound contacts on any of these but Si and Ge, hole barriers, interface energies and the effect of changing the face are unchecked.", "properties": {"electron barrier": {"bar": "missed, with an error in a change of 0.42 eV, against a bar of 0.40 and 1.50 for predicting no change, once two partly finished cases are counted", "least_change_taken_as_resolved": "0.45 eV"}}, "failed": {"a barrier's change between two contacts on one III–V crystal": "an error in a change of 0.22 eV, against a bar of 0.40 and 0.17 for predicting no change", "a barrier's change between two nitrides or other such compounds on Si or Ge": "an error in a change of 0.36 eV, against a bar of 0.40 and 0.26 for predicting no change"}}, "notes": ["every interface is clean and at 0 K; the search lets the outer 3 to 4 Å of each crystal mix, which for a reactive metal can take up most or all of the contact, as that may be only 11 Å thick", "the search is short and can miss the lowest arrangement, and the barriers have no image lowering or band bending", "the k-mesh is shifted to leave out the zone's centre, so states at a band's very edge aren't sampled; a negative barrier means that the Fermi level lies in the band, and its size is rough", "VASP supplied the band edges' small steps from the k-mesh to the true extrema, and the spin–orbit shift"], "caution": "Some of these results are doubtful; see the notes after them.", "electron_barrier_eV": 0.19, "hole_barrier_eV": 1.15, "hse06_band_gap_eV": 1.34, "interface_energy_J_per_m2": -0.2, "interface_energy_with_no_reservoir_J_per_m2": 0.62, "values_are": "means over the cells", "cells_without_a_result": 0, "barrier_standard_error_eV": 0.25, "barrier_standard_error_is": "from the difference between a cell's two interfaces", "chemical_potentials_against_the_elements_eV": {"In": -0.38, "P": -0.38, "Zr": -0.94, "Ge": -0.47}, "cells": [{"contact_face": "(010)", "contact_strains_percent": [-1.0, -2.0], "area_angstrom2": 69.7, "formula": "Ge31In32P37Zr21", "electron_barrier_eV": 0.19, "hole_barrier_eV": 1.15, "interface_energy_J_per_m2": -0.2, "rough_electron_barriers_at_the_semiconductors_upper_and_lower_faces_from_the_field_in_its_middle_eV": [0.44, -0.07], "k_mesh": [4, 4, 1], "largest_force_eV_per_angstrom": 0.066, "relaxation_settled": true, "thickest_mixed_layer_angstrom": 2.1, "contact_atoms": 52, "contact_atoms_over_3.6_angstrom_from_the_semiconductors": 23, "structure_from_the_learned_potential": {"lattice_angstrom": [[8.349, 0.0, 0.0], [0.0, 8.349, 0.0], [0.787, -4.049, 38.884]], "species": ["Ge", "Ge", "Ge", "Ge", "Ge", "Ge", "Ge", "Ge", "Ge", "Ge", "Zr", "Zr", "Zr", "Zr", "Zr", "Ge", "P", "P", "P", "P", "Zr", "In", "In", "In", "In", "P", "P", "P", "P", "In", "In", "In", "In", "P", "P", "P", "P", "In", "In", "In", "In", "P", "P", "P", "P", "In", "In", "In", "In", "P", "P", "P", "P", "In", "In", "In", "In", "P", "P", "P", "P", "In", "In", "In", "In", "P", "P", "P", "P", "In", "In", "In", "In", "P", "P", "P", "P", "In", "In", "In", "In", "P", "P", "P", "P", "P", "Zr", "Zr", "Zr", "Zr", "Zr", "Ge", "Ge", "Ge", "Ge", "Ge", "Ge", "Ge", "Ge", "Ge", "Ge", "Zr", "Zr", "Zr", "Zr", "Zr", "Ge", "Ge", "Ge", "Ge", "Ge", "Ge", "Ge", "Ge", "Ge", "Ge", "Zr", "Zr", "Zr", "Zr", "Zr"], "cartesian_positions_angstrom": [[0.902, 6.989, -15.687], [1.739, 1.141, -15.669], [3.408, 6.151, -15.662], [2.567, 3.637, -15.661], [6.736, 7.806, -15.66], [7.573, 1.968, -15.642], [0.064, 4.477, -15.64], [5.906, 5.315, -15.614], [5.059, 2.797, -15.616], [4.238, 0.3, -15.619], [4.166, 4.49, -13.474], [2.507, 7.803, -13.473], [0.914, 2.759, -13.461], [7.648, 6.217, -13.434], [5.958, 1.1, -13.417], [6.714, 3.683, -12.864], [0.082, 0.298, -12.724], [1.763, 5.324, -12.703], [5.045, 6.937, -12.386], [3.355, 1.943, -12.362], [4.319, 0.265, -10.622], [6.952, 2.043, -10.604], [1.541, 2.236, -10.352], [6.749, 6.133, -10.363], [1.333, 6.188, -10.364], [2.167, 8.34, -9.034], [6.263, 8.325, -8.895], [6.274, 4.047, -8.937], [2.045, 4.228, -8.827], [4.195, 4.162, -7.473], [4.192, 8.324, -7.295], [-0.052, 4.178, -7.383], [0.046, 8.369, -7.371], [4.178, 6.212, -5.921], [4.168, 2.105, -5.925], [0.002, 6.27, -5.926], [0.005, 2.097, -5.915], [6.262, 2.087, -4.428], [6.262, 6.262, -4.428], [2.087, 2.087, -4.428], [2.087, 6.262, -4.428], [6.262, 4.174, -2.952], [6.262, 0.0, -2.952], [2.087, 4.174, -2.952], [2.087, 0.0, -2.952], [0.0, 8.349, -1.476], [0.0, 4.174, -1.476], [4.174, 8.349, -1.476], [4.174, 4.174, -1.476], [0.0, 2.087, 0.0], [0.0, 6.262, 0.0], [4.174, 2.087, 0.0], [4.174, 6.262, 0.0], [2.087, 6.262, 1.476], [2.087, 2.087, 1.476], [6.262, 6.262, 1.476], [6.262, 2.087, 1.476], [2.087, 0.0, 2.952], [2.087, 4.174, 2.952], [6.262, 0.0, 2.952], [6.262, 4.174, 2.952], [4.174, 4.174, 4.428], [4.174, 8.349, 4.428], [0.0, 4.174, 4.428], [0.0, 0.0, 4.428], [4.174, 6.261, 5.863], [4.177, 2.087, 5.924], [0.0, 6.261, 5.932], [-0.0, 2.086, 5.913], [6.274, 2.184, 7.408], [6.213, 6.342, 7.368], [2.076, 1.995, 7.402], [2.134, 6.184, 7.37], [1.908, 4.089, 8.862], [6.439, 0.085, 8.864], [2.295, 8.25, 8.878], [6.053, 4.281, 8.884], [0.185, 7.741, 10.248], [8.166, 4.796, 10.249], [3.92, 4.116, 10.402], [4.424, 0.052, 10.405], [4.188, 2.092, 12.223], [2.624, 5.407, 12.474], [5.754, 7.119, 12.484], [0.811, 0.435, 12.495], [7.567, 3.743, 12.499], [0.012, 6.263, 13.238], [6.701, 1.244, 13.294], [1.678, 2.934, 13.297], [3.33, 7.9, 13.33], [5.045, 4.629, 13.332], [0.86, 4.598, 15.488], [7.519, 7.933, 15.487], [3.361, 3.749, 15.494], [5.016, 0.429, 15.494], [2.519, 1.259, 15.495], [5.861, 2.923, 15.495], [1.672, 7.084, 15.499], [0.014, 2.089, 15.497], [6.704, 5.443, 15.501], [4.188, 6.266, 15.526], [4.19, 2.087, 17.706], [7.531, 3.759, 17.696], [5.861, 7.102, 17.706], [2.515, 5.424, 17.706], [0.846, 0.416, 17.695], [5.028, 4.594, 18.489], [0.013, 6.264, 18.501], [6.695, 1.254, 18.495], [3.352, 7.932, 18.495], [1.683, 2.919, 18.493], [3.355, 3.764, 20.236], [6.691, 5.438, 20.248], [5.027, 0.423, 20.244], [1.677, 7.105, 20.245], [0.011, 2.09, 20.241], [4.186, 6.266, 21.024], [7.522, 7.943, 21.066], [5.856, 2.934, 21.03], [2.522, 1.257, 21.021], [0.847, 4.595, 21.02]]}, "structure_relaxed_in_r2scan": {"lattice_angstrom": [[8.349, 0.0, 0.0], [0.0, 8.349, 0.0], [0.799, -4.063, 38.869]], "species": ["Ge", "Ge", "Ge", "Ge", "Ge", "Ge", "Ge", "Ge", "Ge", "Ge", "Zr", "Zr", "Zr", "Zr", "Zr", "Ge", "P", "P", "P", "P", "Zr", "In", "In", "In", "In", "P", "P", "P", "P", "In", "In", "In", "In", "P", "P", "P", "P", "In", "In", "In", "In", "P", "P", "P", "P", "In", "In", "In", "In", "P", "P", "P", "P", "In", "In", "In", "In", "P", "P", "P", "P", "In", "In", "In", "In", "P", "P", "P", "P", "In", "In", "In", "In", "P", "P", "P", "P", "In", "In", "In", "In", "P", "P", "P", "P", "P", "Zr", "Zr", "Zr", "Zr", "Zr", "Ge", "Ge", "Ge", "Ge", "Ge", "Ge", "Ge", "Ge", "Ge", "Ge", "Zr", "Zr", "Zr", "Zr", "Zr", "Ge", "Ge", "Ge", "Ge", "Ge", "Ge", "Ge", "Ge", "Ge", "Ge", "Zr", "Zr", "Zr", "Zr", "Zr"], "cartesian_positions_angstrom": [[0.889, 6.997, -15.694], [1.727, 1.143, -15.663], [3.399, 6.162, -15.664], [2.552, 3.649, -15.654], [6.719, 7.819, -15.66], [7.567, 1.98, -15.643], [0.054, 4.482, -15.656], [5.885, 5.318, -15.648], [5.05, 2.81, -15.63], [4.222, 0.314, -15.616], [4.171, 4.498, -13.478], [2.476, 7.805, -13.465], [0.895, 2.795, -13.466], [7.603, 6.2, -13.494], [5.962, 1.123, -13.419], [6.712, 3.701, -12.79], [0.066, 0.28, -12.683], [1.743, 5.338, -12.728], [5.067, 6.953, -12.429], [3.344, 1.954, -12.35], [4.31, 0.236, -10.64], [7.013, 2.033, -10.617], [1.576, 2.232, -10.333], [6.748, 6.124, -10.367], [1.339, 6.183, -10.373], [2.184, 8.328, -9.018], [6.253, 8.337, -8.903], [6.279, 4.038, -8.94], [2.073, 4.232, -8.814], [4.213, 4.16, -7.465], [4.198, 8.323, -7.299], [-0.038, 4.171, -7.393], [0.049, 8.362, -7.4], [4.18, 6.212, -5.907], [4.172, 2.105, -5.912], [0.001, 6.273, -5.925], [0.002, 2.085, -5.913], [6.262, 2.087, -4.428], [6.262, 6.262, -4.428], [2.087, 2.087, -4.428], [2.087, 6.262, -4.428], [6.262, 4.174, -2.952], [6.262, 0.0, -2.952], [2.087, 4.174, -2.952], [2.087, 0.0, -2.952], [0.0, 8.349, -1.476], [0.0, 4.174, -1.476], [4.174, 8.349, -1.476], [4.174, 4.174, -1.476], [0.0, 2.087, 0.0], [0.0, 6.262, 0.0], [4.174, 2.087, 0.0], [4.174, 6.262, 0.0], [2.087, 6.262, 1.476], [2.087, 2.087, 1.476], [6.262, 6.262, 1.476], [6.262, 2.087, 1.476], [2.087, 0.0, 2.952], [2.087, 4.174, 2.952], [6.262, 0.0, 2.952], [6.262, 4.174, 2.952], [4.174, 4.174, 4.428], [4.174, 8.349, 4.428], [0.0, 4.174, 4.428], [0.0, 0.0, 4.428], [4.176, 6.262, 5.854], [4.176, 2.088, 5.917], [0.0, 6.262, 5.929], [-0.001, 2.088, 5.902], [6.274, 2.19, 7.409], [6.21, 6.347, 7.375], [2.076, 1.986, 7.404], [2.141, 6.179, 7.374], [1.903, 4.081, 8.852], [6.449, 0.094, 8.856], [2.311, 8.239, 8.874], [6.042, 4.289, 8.879], [0.195, 7.739, 10.251], [8.162, 4.791, 10.251], [3.905, 4.12, 10.408], [4.446, 0.05, 10.411], [4.186, 2.091, 12.242], [2.633, 5.395, 12.469], [5.746, 7.135, 12.473], [0.791, 0.425, 12.505], [7.583, 3.755, 12.507], [0.012, 6.266, 13.263], [6.698, 1.263, 13.315], [1.678, 2.919, 13.314], [3.343, 7.899, 13.348], [5.033, 4.631, 13.349], [0.856, 4.594, 15.5], [7.519, 7.937, 15.501], [3.364, 3.749, 15.508], [5.011, 0.434, 15.508], [2.511, 1.26, 15.509], [5.863, 2.922, 15.507], [1.67, 7.091, 15.502], [0.013, 2.091, 15.514], [6.706, 5.439, 15.501], [4.188, 6.265, 15.528], [4.189, 2.093, 17.721], [7.529, 3.763, 17.711], [5.86, 7.101, 17.711], [2.512, 5.428, 17.712], [0.845, 0.421, 17.715], [5.025, 4.597, 18.487], [0.012, 6.267, 18.495], [6.693, 1.254, 18.491], [3.353, 7.936, 18.49], [1.681, 2.926, 18.493], [3.353, 3.762, 20.227], [6.693, 5.432, 20.232], [5.028, 0.419, 20.232], [1.682, 7.099, 20.232], [0.01, 2.087, 20.233], [4.192, 6.263, 21.012], [7.525, 7.93, 21.032], [5.853, 2.93, 21.013], [2.521, 1.253, 20.998], [0.851, 4.594, 21.013]]}}], "notes_on_the_results": {"notes": ["in cell 1 the two interfaces together are rich in the semiconductor's anions, as the search could choose among a face's endings and add atoms; a real contact with fewer to draw on could have another barrier", "at electron barriers under 0.09 eV the Fermi level is inside r²SCAN's own conduction band, whose electrons may hold the barrier up", "in its cell the two crystals have mixed, so the interface isn't abrupt: the barrier there is that of the mixed layer found, and not of the contact's own crystal and face, and the interface energy includes the heat of that reaction, as far as this thin cell and short search let it go", "the search could add or remove atoms at the chemical potentials given, as if from a reservoir, and the interface energy includes what that gained; had the two crystals been their only source, with pure elements left over, the same cells would give 0.62 J/m², or less if those elements reacted in turn"]}, "run_times": ["structure search with the learned potential PET-MAD (121 atoms): 1,056 s on 16 vCPUs (AMD EPYC).", "r²SCAN relaxation in our DFT code (121 atoms): 88 s on 16 vCPUs (AMD EPYC).", "r²SCAN single point in our DFT code (121 atoms): 1,046 s on 16 vCPUs (Intel Xeon)."]}